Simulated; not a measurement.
{"property": "binding of a point defect to a dislocation", "host": "AlN", "host_structure": "wurtzite", "dislocation": "perfect basal screw dislocation", "burgers_vector": "1/3⟨11-20⟩, 3.11 Å long", "line": "⟨11-20⟩", "form": "shuffle set, in the middle of a six-membered ring (rings as seen along the line)", "defect": "In in place of Al", "series": ["Substitutes for Al, and its vacancy, at the perfect basal screw dislocation (shuffle set) in AlN, by defect", "In in place of Al at the dislocations of AlN, by dislocation"], "definition": "The defect's energy in the perfect crystal less that at its best place found at the core, each over the same cell without it, so that a positive value means attraction. The defect is defined by the atoms added and removed, and may take any shape. The main value has the Fermi level at the middle of each method's own gap, and on each side the charge that HSE06 makes stable there, among those found. The cores' own bands keep their filling.", "cell": "A periodic cell of 576 atoms, 12.4 Å long along the line, has two straight dislocations of opposite sign. Each lies 15 Å from the nearest other, and the cell was strained to cancel its mean stress, except along the line. They were begun undissociated, and the cell is too small for widely split partials. One dislocation takes the defect.", "method": "Plane-wave PAW DFT in our DFT code, at 0 K, with no vibrations or spin–orbit coupling. Every run has a cutoff of 330 eV (the middle of its fade, and below the program's default for many elements) and Gaussian smearing of 0.01 eV. r²SCAN relaxed the structures, at its own lattice. The values in HSE06 and a dielectric-dependent r²SCAN hybrid (23.6% exact exchange, which is 1/ε∞ in r²SCAN) are single points on those. Each supercell's energy follows our DFT code's search for lower electronic states, magnetic ones included. The reference is a perfect supercell of 576 atoms with the same length along the line. Forces are under 0.02 eV/Å, at the k-point (¼, ¼, ¼). Charged cells have Kumagai and Oba's correction, with r²SCAN's static permittivity (a mean of 8.2), and the two cells are aligned by the potential at the atoms farthest from the cores. A charge counts only where our own test finds its carriers bound to the defect, and not spread through the cell or along a core. A carrier that only a hybrid's own relaxation would trap is missed.", "search": "At the core the learned potential PET-MAD made 57 relaxations, from unlike sites and from random leaps. At each charge of the main search another learned potential relaxed 34 starts. DFT relaxed 20 structures: the lowest of those and some sites picked for their strain or bonding, and at other charges its own lowest and some with a bond opened. The perfect crystal was searched likewise, with 3 in DFT.", "known_errors": "This kind of calculation missed its small check against measurements. In Si, r²SCAN binds neutral O 44% and neutral B 90% more strongly than measured, and neutral Au 53% more weakly, though measurements average over sites. A weaker check of sites, mostly against images of nitride alloys, passed with 9 of 10: in eight cases in GaN, AlN and diamond (four from one experiment) r²SCAN puts the solute on the observed side of the core, as its size alone would, and in GaN it picks the dislocation that gathers more Al, but not the one that gathers more Mg. Binding energies in other hosts, and the charge levels, are unchecked. In 15 repeats, a cell with 1.8 times the atoms changed r²SCAN's binding by 0.025 eV (3%) on average, and by up to 0.08 eV (20%) for a charged dopant in GaAs. In 5, a longer line changed it by 0.016 eV (1%) on average. In 29 random cases, two searches from different seeds, one twice as wide and neither with exchanges of atoms, gave main values within 0.05 eV in 25. For a vacancy and an interstitial in SiC they differed by 0.6 and 0.7 eV (19 and 66%). In 6 cases the energy at some charge differed by over 0.1 eV, so the other charges and the levels are less sure. On 67 bindings in 14 semiconductors, r²SCAN in VASP differed by 0.024 eV (2%) on average, and at most by 0.18 eV (43%), for Cu in InP. That leaves out five in which VASP ended in another spin state, and those in which it gave no value. In 58 tests of r²SCAN, PBEsol and RPBE on small cells, these settings gave forces within 0.5% of those at 600 eV with the default cores.", "charge": {"at_the_core": 0, "in_the_perfect_crystal": 0}, "binding_energy_eV": {"r²SCAN": 1.1, "HSE06": 1.03, "dielectric-dependent r²SCAN hybrid": 1.09}, "agreement": "All find attraction. They span 0.07 eV, or 7% of their mean size.", "by_charge": {"+2": {"r²SCAN at the core": "leaves holes in a band", "r²SCAN in the perfect crystal": "leaves holes in a band"}, "+1": {"r²SCAN at the core": "4 N at 2.13–2.31 Å, 1.0 μB, and metastable, as freeing carriers to a band gains 0.10 eV", "r²SCAN in the perfect crystal": "not calculated"}, "0": {"r²SCAN at the core": "4 N at 2.13–2.21 Å, 0.0 μB", "r²SCAN in the perfect crystal": "4 N at 2.09–2.11 Å, 0.0 μB", "binding_eV": {"r²SCAN": 1.1, "HSE06": 1.03}}, "−1": {"r²SCAN at the core": "4 N + 1 Al at 2.18–2.69 Å, 1.0 μB", "r²SCAN in the perfect crystal": "not calculated"}, "−2": {"r²SCAN at the core": "4 N + 2 Al at 2.17–2.68 Å, 0.0 μB", "r²SCAN in the perfect crystal": "leaves electrons in a band"}}, "charge_levels": {"about": "Transitions between the charges that count, in eV above the perfect crystal's valence edge, so with no shallow, hydrogen-like ones. HSE06 has only the charges that r²SCAN makes stable in or near its gap, at the core or in the crystal. The core's are given only within the window in which the clean core stays neutral, as judged by the clean array's bands and by opening a bond to trap two carriers, with like trials of one. Here it's narrowed by a deeper trap, which separate runs found by relaxing a guest's charged form without the guest.", "r²SCAN": {"crystal's_gap": 4.91, "in_the_perfect_crystal": "none found", "window": [0.28, 4.6], "at_the_core": {"0/−2": 4.12}, "binding_eV_with_the_Fermi_level_at_the_window's_ends": [1.1, 2.07]}, "HSE06": {"crystal's_gap": 5.59, "in_the_perfect_crystal": "none found", "window": [0.27, 5.17], "at_the_core": {"+1/0": 0.3, "0/−2": 4.7}, "binding_eV_with_the_Fermi_level_at_the_window's_ends": [1.07, 1.98]}}, "by_place": {"about": "r²SCAN's binding at each unlike place that it relaxed, with the charge 0 there and in the perfect crystal.", "columns": ["x from the core's middle (Å)", "y", "the clean site's volume (% over the crystal's)", "nearest atoms", "binding (eV)"], "rows": [[1.0, -0.8, 3.4, "4 N at 2.13–2.21 Å", 1.1], [-0.8, 1.6, 2.7, "4 N at 2.12–2.20 Å", 0.76], [-1.7, -0.8, 0.8, "4 N at 2.09–2.22 Å", 0.61], [1.9, 1.6, -0.3, "4 N at 2.09–2.17 Å", 0.38], [7.3, 6.6, 0.0, "4 N at 2.09–2.11 Å", 0.0, "between the dislocations"]]}, "structures_in_r²SCAN": {"about": "Of the main states. Atoms are given in Å from the guest, with z along the line, and at the core y normal to (0001). The crystal's nearest neighbours are 1.89 Å apart. A Löwdin charge depends on its basis, and suits only a comparison of the two places.", "clean_core": {"period_ang": 3.11, "in_6.21_ang_of_line": {"rings_of_3_4_5_or_7_atoms": {}, "atoms_without_their_four_usual_neighbours": {}}, "shortest_and_longest_bonds_ang": {"Al–N": [1.84, 2.08]}, "least_and_greatest_bond_angle_deg": [91, 133]}, "at_the_core": {"ang_from_the_core's_middle": 1.3, "clean_site's_Voronoi_volume_percent_over_the_crystal's": 3.4, "clean_site's_neighbours": {"N": 4}, "electron's_potential_energy_at_the_clean_site_over_the_far_atoms'_eV": -0.65, "nearest_atoms": "4 N at 2.13–2.21 Å", "ang_off_its_site": 0.04, "host_atoms_that_moved_over_0.3_bonds": 0, "Lowdin_charge_e": 1.01, "moment_added_to_the_cell_muB": 0.0, "atoms": ["In 0.00 0.00 0.00", "N 1.09 -0.63 1.71", "N 1.07 -0.66 -1.74", "N -1.87 -0.64 -0.93", "N 0.00 2.09 0.73", "Al -2.76 0.03 0.54", "N -1.68 -0.58 2.24", "Al 0.96 2.56 -0.86", "Al 1.00 -2.49 1.41", "N 0.04 -3.04 -0.22", "N -0.02 1.89 -2.41", "Al 2.78 -0.01 -1.41", "Al -1.77 -2.51 -0.66", "Al 0.04 -0.01 3.17", "Al 0.03 -0.03 -3.18", "Al 0.99 -2.52 -1.76", "Al 2.81 0.01 1.77", "N -2.74 1.89 -0.05", "Al -1.76 2.54 1.38"]}, "in_the_perfect_crystal": {"nearest_atoms": "4 N at 2.09–2.11 Å", "ang_off_its_site": 0.0, "host_atoms_that_moved_over_0.3_bonds": 0, "Lowdin_charge_e": 0.98, "moment_added_to_the_cell_muB": 0.0, "relaxation_volume_from_the_cell's_pressure_ang3": 8.9, "atoms": ["In 0.00 0.00 0.00", "N -1.00 -0.65 -1.72", "N -1.00 -0.66 1.72", "N 1.99 -0.65 0.00", "N 0.00 2.11 0.00", "N 0.00 -3.05 0.00", "Al 1.83 -2.53 0.00", "Al -0.92 -2.53 -1.58", "Al -0.92 -2.53 1.58", "Al 1.82 2.55 0.00", "Al -0.91 2.55 -1.58", "Al -0.91 2.55 1.58", "Al -0.01 0.00 3.15", "Al -0.01 0.00 -3.15", "Al 2.74 0.00 -1.57", "Al 2.74 0.00 1.57", "Al -2.73 0.00 1.58", "Al -2.73 0.00 -1.58"]}}, "run_times": ["r²SCAN relaxation of the host alone in the dipole's cell, with a search for lower electronic states, in our DFT code (576 atoms): 324 s on 16 vCPUs (AMD EPYC).", "a search of a defect's sites and shapes, with the learned potential PET-MAD, 2 runs (576 atoms): 324 to 395 s each on 16 vCPUs (AMD EPYC).", "r²SCAN relaxation of the defect in the dipole's cell, with a search for lower electronic states, in our DFT code, 20 runs (576 atoms): 18 to 106 s each on one H100.", "relaxations with a learned potential, and not DFT, 8 runs (576 atoms): 6 to 11 s each on one shared H100.", "r²SCAN relaxation of the host after the guest has left, in the dipole's cell, with a search for lower electronic states, in our DFT code (576 atoms): 20 s on one H100.", "HSE06 single point of the defect in the dipole's cell, with a search for lower electronic states, in our DFT code, 3 runs (576 atoms): 30 to 35 s each on one H100.", "HSE06 single point of the host alone in the dipole's cell, with a search for lower electronic states, in our DFT code (576 atoms): 27 s on one H200.", "r²SCAN relaxation of carriers that the clean core traps, in the dipole's cell, with a search for lower electronic states, in our DFT code, 4 runs (576 atoms): 396 to 1,771 s each on 16 vCPUs (AMD EPYC, Intel Xeon).", "HSE06 single point of carriers that the clean core traps, in the dipole's cell, with a search for lower electronic states, in our DFT code (576 atoms): 1,418 s on 32 vCPUs (AMD EPYC).", "dielectric-dependent r²SCAN hybrid single point of the defect in the dipole's cell, with a search for lower electronic states, in our DFT code (576 atoms): 43 s on one H100.", "dielectric-dependent r²SCAN hybrid single point of the host alone in the dipole's cell, with a search for lower electronic states, in our DFT code (576 atoms): 50 s on one H200.", "r²SCAN relaxation of the host alone in the perfect supercell, with a search for lower electronic states, in our DFT code (576 atoms): 280 s on 16 vCPUs (AMD EPYC).", "r²SCAN relaxation of the defect in the perfect supercell, with a search for lower electronic states, in our DFT code, 3 runs (576 atoms): 18 to 22 s each on one H100.", "HSE06 single point of the defect in the perfect supercell, with a search for lower electronic states, in our DFT code (576 atoms): 31 s on one H100.", "HSE06 single point of the host alone in the perfect supercell, with a search for lower electronic states, in our DFT code (576 atoms): 33 s on one H100.", "dielectric-dependent r²SCAN hybrid single point of the defect in the perfect supercell, with a search for lower electronic states, in our DFT code (576 atoms): 41 s on one H100.", "dielectric-dependent r²SCAN hybrid single point of the host alone in the perfect supercell, with a search for lower electronic states, in our DFT code (576 atoms): 37 s on one H200."]}